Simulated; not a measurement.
{"material": "amorphous SiO₂/largely crystalline HfO₂ with an oxide layer of 75% Th and 25% Mo", "family": "dipole layers between amorphous silica and largely crystalline hafnia", "design": {"dopant": "Mo", "codopant": "Th", "share": 75}, "added_cations_1e14_per_cm2": {"Mo": 1.81, "Th": 5.44}, "method": "Learned potentials made this structure. NEP89 quenched the two films, and PET-MAD relaxed them, and then, with every mass set to 25 u, melted the middle of the stack at 5000 K, held it at 3200 K for 4.5 ps, cooled it to 1400 K in 9 ps and then to 100 K, and relaxed it. r²SCAN at 500 eV (PAW, Γ point, dipole correction) then relaxed it for up to 12 steps, towards 0.12 eV/Å. Atoms tagged 0 stayed where the potentials put them, and those tagged 2 moved as one body. The undoped stacks' and crystalline oxides' values were calculated beforehand in the DFT code, with the same PAW files. A threshold shift is the vacuum step of a blank, which is the same stack with a layer of HfO₂, less this stack's.", "check_against_measurements": "This method missed its check: for six elements, differences between mean shifts were 0.32 V off, where 0.25 was allowed and predicting no change gives 0.44. That supports a large change's direction, and not its size. The other quantities are unchecked. No measured shift was compared for Mo. No measured shift was compared for Th.", "limits": "There is no silicon channel, gate metal or fixed charge, and the layer was put at the interface by hand. The potentials have no explicit long-range electrostatics. PET-MAD's energies favour large dipoles more than r²SCAN's do, so it probably exaggerates differences between layers. The slab's free faces can set its gap. The melt's height is fixed by an assumed volume for each oxide, which the added thickness mostly repeats.", "note": "This is one small glass. Its step scatters from glass to glass by 0.6 to 1.2 V, depending on the layer, so only the mean of many is a prediction. A state's shares are as the DFT code divides it among the atoms, and another division would give other shares.", "zero_of_the_shifts": "The blank only adds HfO₂ to HfO₂, which should shift nothing, yet its vacuum step lies 0.26 ± 0.05 V from that of the stack with no layer, for an unknown cause. So the zero of these shifts is unsure by about that much, and those from the blank were mostly more negative than the measured ones.", "threshold_shift_of_all_cells_V": {"mean": -0.302, "standard_error": 0.068, "cells": 125, "mean_from_the_stack_with_no_layer": -0.033}, "r2SCAN": {"vacuum_step_hafnia_less_silica_eV": -1.712, "slab_gap_eV": 2.836, "highest_filled_state_shares": {"Si": 0.01, "O": 0.93, "Hf": 0.01, "Mo": 0.0, "Th": 0.05}, "lowest_empty_state_shares": {"Si": 0.0, "O": 0.4, "Hf": 0.01, "Mo": 0.56, "Th": 0.02}, "threshold_shift_V": -0.22, "largest_force_left_eV_per_angstrom": 0.961, "dopants": {"Mo": {"effective_coordination_number": 4.19, "oxygen_bond_angstrom": 1.798, "share_of_its_oxygens_on_Si": 0.12, "share_of_its_oxygens_on_Hf": 0.12}, "Th": {"effective_coordination_number": 6.15, "oxygen_bond_angstrom": 2.355, "share_of_its_oxygens_on_Si": 0.27, "share_of_its_oxygens_on_Hf": 0.6}}, "Si_O_Si_bridges": 43, "oxygens_on_one_Si": 10, "O_O_bonds": 0}, "structure_from_the_learned_potentials": {"cell_angstrom": [10.5, 10.5, 30.0], "elements": "Si O O O O Si Si O O O Si O Si O O Si Si O Si Si O O O O O O O Si O O Si O O O O O O O Si O Si Si O O Si O Si O O O O Si O O O O Si O O O Si O O Si O O Si O O Si Si Si O Hf Hf O O O O O O O O Hf O Hf O O O O O Hf O Hf O Hf O O O O O Hf Hf O O Hf Hf O O O O O Hf Hf O O O O Hf Hf O O O O Hf Hf O O O O Hf Hf O O Hf Hf O Hf Hf O O O Hf O Mo Th O O O O O O Th Mo O O O O O O O Th Th O O O O O Th Th", "tags": "00000101101101110010101010110010110000110110010101101101111000011010010022122212111111222121212112212111221211122211112212211211122222211221221111111111111111111111111111", "positions_angstrom": [[2.89, 8.423, 5.897], [7.888, 6.806, 6.246], [8.286, 2.009, 7.224], [9.665, 8.575, 5.749], [4.387, 8.602, 5.322], [0.728, 2.929, 12.403], [6.776, 9.222, 8.779], [4.069, 3.319, 9.984], [3.257, 5.111, 14.899], [8.072, 8.752, 7.915], [9.834, 8.627, 11.338], [9.327, 7.519, 10.274], [1.938, 3.24, 6.964], [6.828, 10.391, 9.86], [10.192, 3.801, 13.283], [8.109, 6.598, 9.647], [1.843, 8.073, 8.438], [3.144, 2.26, 6.485], [7.38, 9.626, 13.075], [1.388, 6.0, 6.439], [6.302, 2.312, 10.622], [4.971, 0.527, 5.732], [0.64, 8.082, 12.128], [1.742, 9.541, 5.54], [7.46, 5.531, 10.649], [8.966, 5.626, 8.434], [6.795, 7.698, 9.519], [9.238, 4.718, 14.252], [0.643, 9.047, 7.897], [0.4, 2.81, 6.66], [0.363, 0.986, 10.225], [2.182, 4.626, 6.201], [3.235, 8.958, 12.171], [10.113, 6.061, 14.518], [7.006, 9.18, 5.487], [5.868, 2.868, 6.176], [1.496, 6.551, 7.971], [10.315, 5.756, 6.142], [2.178, 7.841, 11.67], [4.798, 0.433, 11.574], [8.16, 8.385, 6.321], [6.312, 0.781, 11.127], [8.698, 4.198, 15.726], [10.125, 0.452, 6.27], [8.85, 5.644, 6.81], [1.978, 1.38, 10.111], [0.329, 9.528, 6.359], [2.162, 7.98, 10.025], [4.987, 1.571, 8.236], [10.333, 1.932, 11.441], [2.626, 6.477, 12.456], [9.874, 1.693, 7.241], [10.353, 9.993, 10.603], [5.905, 8.972, 12.787], [2.157, 7.042, 5.462], [2.94, 7.633, 14.859], [4.471, 9.811, 12.728], [1.714, 3.692, 11.276], [8.645, 8.853, 12.438], [5.635, 9.435, 7.652], [4.702, 1.822, 6.643], [6.578, 3.609, 8.538], [3.113, 8.473, 7.514], [3.478, 6.402, 13.901], [7.339, 0.599, 12.351], [1.97, 3.516, 8.549], [2.438, 2.972, 10.004], [10.328, 1.296, 8.726], [8.047, 4.34, 6.346], [5.437, 2.729, 9.301], [7.188, 3.207, 7.068], [5.518, 9.542, 6.039], [3.615, 2.096, 22.85], [0.114, 0.626, 24.243], [5.389, 7.534, 19.189], [7.11, 2.095, 22.855], [5.359, 4.583, 24.62], [5.365, 7.024, 24.671], [8.848, 8.654, 20.989], [5.366, 9.832, 24.616], [5.393, 6.124, 20.793], [8.981, 6.542, 17.29], [9.011, 5.893, 20.376], [3.473, 10.08, 20.613], [4.147, 10.483, 14.17], [0.171, 4.632, 20.571], [0.111, 4.623, 22.663], [0.109, 7.347, 22.858], [0.12, 9.874, 22.659], [8.966, 0.669, 20.873], [1.867, 9.83, 24.614], [2.03, 7.563, 18.954], [3.612, 4.624, 22.665], [3.646, 4.86, 20.526], [0.112, 2.098, 22.857], [7.048, 4.815, 20.532], [3.741, 6.248, 18.93], [3.612, 7.344, 22.861], [8.86, 4.583, 24.619], [7.169, 8.703, 19.031], [7.117, 7.343, 22.852], [7.546, 4.98, 17.147], [8.751, 7.411, 19.095], [10.493, 3.396, 18.987], [1.866, 1.771, 24.667], [3.615, 0.625, 24.242], [3.518, 5.128, 17.02], [8.858, 7.027, 24.678], [9.174, 1.152, 14.883], [1.72, 2.191, 13.444], [8.775, 3.408, 21.008], [3.618, 9.869, 22.66], [7.113, 5.877, 24.247], [8.861, 3.213, 23.145], [6.9, 1.147, 19.544], [4.048, 1.161, 19.58], [3.701, 8.859, 19.008], [1.904, 8.658, 20.931], [7.111, 0.628, 24.246], [8.862, 8.463, 23.143], [3.655, 3.763, 18.826], [1.86, 4.579, 24.619], [8.866, 9.836, 24.611], [5.419, 3.567, 20.872], [8.876, 2.033, 19.346], [1.862, 8.46, 23.143], [9.689, 9.459, 16.596], [1.936, 3.51, 20.988], [5.388, 9.008, 20.949], [5.36, 1.776, 24.673], [5.362, 3.215, 23.145], [5.365, 8.461, 23.144], [1.856, 7.022, 24.673], [7.113, 9.873, 22.662], [0.108, 5.875, 24.248], [7.262, 9.99, 20.605], [7.849, 4.977, 13.476], [1.863, 3.213, 23.143], [3.61, 5.875, 24.25], [10.395, 0.745, 18.847], [8.86, 1.776, 24.672], [7.114, 4.621, 22.664], [0.11, 9.96, 20.456], [1.17, 1.243, 16.452], [7.387, 0.767, 15.933], [6.099, 4.84, 12.274], [0.851, 9.639, 14.547], [7.46, 9.8, 14.674], [0.084, 8.302, 19.075], [1.723, 6.196, 17.349], [7.517, 3.684, 18.711], [5.56, 4.508, 16.904], [5.41, 2.245, 18.222], [10.497, 0.202, 15.633], [6.296, 2.022, 15.459], [1.757, 0.659, 20.531], [1.631, 5.959, 20.254], [1.936, 8.794, 17.174], [8.25, 1.531, 17.313], [6.253, 10.351, 16.94], [5.06, 7.558, 17.15], [0.543, 7.444, 15.849], [3.529, 2.428, 14.687], [5.013, 6.373, 13.417], [4.9, 3.275, 13.289], [3.913, 1.111, 16.87], [6.953, 6.147, 18.851], [2.644, 3.416, 16.649], [1.892, 2.068, 18.582], [3.967, 9.263, 16.323]]}, "structure_after_r2SCAN": {"cell_angstrom": [10.5, 10.5, 30.0], "elements": "Si O O O O Si Si O O O Si O Si O O Si Si O Si Si O O O O O O O Si O O Si O O O O O O O Si O Si Si O O Si O Si O O O O Si O O O O Si O O O Si O O Si O O Si O O Si Si Si O Hf Hf O O O O O O O O Hf O Hf O O O O O Hf O Hf O Hf O O O O O Hf Hf O O Hf Hf O O O O O Hf Hf O O O O Hf Hf O O O O Hf Hf O O O O Hf Hf O O Hf Hf O Hf Hf O O O Hf O Mo Th O O O O O O Th Mo O O O O O O O Th Th O O O O O Th Th", "tags": "00000101101101110010101010110010110000110110010101101101111000011010010022122212111111222121212112212111221211122211112212211211122222211221221111111111111111111111111111", "positions_angstrom": [[2.89, 8.423, 5.897], [7.888, 6.806, 6.246], [8.286, 2.009, 7.224], [9.665, 8.575, 5.749], [4.387, 8.602, 5.322], [0.708, 2.918, 12.302], [6.776, 9.222, 8.779], [4.088, 3.266, 9.988], [3.853, 5.199, 14.512], [8.072, 8.752, 7.915], [9.974, 8.59, 11.304], [9.451, 7.531, 10.212], [1.938, 3.24, 6.964], [7.008, 10.447, 9.754], [10.109, 3.924, 12.993], [8.192, 6.609, 9.674], [1.843, 8.073, 8.438], [3.144, 2.26, 6.485], [7.503, 9.625, 12.97], [1.388, 6.0, 6.439], [6.43, 2.356, 10.574], [4.971, 0.527, 5.732], [0.785, 8.014, 12.087], [1.742, 9.541, 5.54], [7.749, 5.508, 10.764], [8.966, 5.626, 8.434], [6.863, 7.7, 9.569], [9.929, 4.911, 14.333], [0.643, 9.047, 7.897], [0.4, 2.81, 6.66], [0.411, 0.964, 10.186], [2.182, 4.626, 6.201], [3.319, 9.092, 11.986], [11.072, 6.026, 14.296], [7.006, 9.18, 5.487], [5.868, 2.868, 6.176], [1.496, 6.551, 7.971], [10.315, 5.756, 6.142], [2.335, 7.879, 11.595], [4.947, 0.424, 11.308], [8.16, 8.385, 6.321], [6.479, 0.816, 11.013], [9.794, 4.195, 15.794], [10.125, 0.452, 6.27], [8.85, 5.644, 6.81], [2.018, 1.362, 10.088], [0.329, 9.528, 6.359], [2.226, 7.988, 9.98], [4.987, 1.571, 8.236], [10.321, 1.944, 11.341], [2.981, 6.575, 12.306], [9.874, 1.693, 7.241], [10.493, 9.966, 10.602], [6.007, 9.008, 12.673], [2.157, 7.042, 5.462], [3.934, 7.762, 14.478], [4.6, 9.878, 12.507], [1.783, 3.658, 11.272], [8.774, 8.818, 12.391], [5.635, 9.435, 7.652], [4.702, 1.822, 6.643], [6.578, 3.609, 8.538], [3.113, 8.473, 7.514], [4.137, 6.466, 13.509], [7.481, 0.601, 12.245], [1.97, 3.516, 8.549], [2.476, 2.95, 9.976], [10.328, 1.296, 8.726], [8.047, 4.34, 6.346], [5.457, 2.732, 9.306], [7.188, 3.207, 7.068], [5.518, 9.542, 6.039], [4.591, 2.271, 22.307], [1.09, 0.8, 23.7], [6.363, 7.736, 18.669], [8.086, 2.27, 22.312], [6.336, 4.758, 24.077], [6.342, 7.199, 24.128], [9.814, 8.841, 20.457], [6.342, 10.007, 24.073], [6.33, 6.291, 20.249], [9.811, 6.886, 16.681], [9.994, 6.072, 19.809], [4.455, 10.261, 20.085], [4.365, 10.705, 13.875], [1.142, 4.83, 20.043], [1.088, 4.798, 22.12], [1.085, 7.522, 22.315], [1.096, 10.049, 22.116], [9.938, 0.863, 20.36], [2.843, 10.004, 24.071], [2.998, 7.78, 18.467], [4.588, 4.799, 22.122], [4.572, 5.068, 19.992], [1.088, 2.273, 22.314], [8.011, 4.978, 19.968], [4.689, 6.463, 18.354], [4.589, 7.519, 22.317], [9.836, 4.758, 24.076], [8.143, 8.92, 18.514], [8.093, 7.518, 22.309], [8.275, 5.332, 16.52], [9.696, 7.608, 18.56], [11.441, 3.554, 18.508], [2.843, 1.946, 24.124], [4.591, 0.8, 23.698], [4.23, 5.257, 16.573], [9.835, 7.202, 24.135], [9.623, 0.995, 14.228], [1.568, 2.144, 13.435], [9.72, 3.604, 20.476], [4.595, 10.044, 22.117], [8.089, 6.052, 23.704], [9.837, 3.388, 22.602], [7.864, 1.4, 19.103], [4.982, 1.344, 19.074], [4.692, 9.068, 18.476], [2.881, 8.818, 20.394], [8.088, 0.802, 23.703], [9.838, 8.638, 22.6], [4.493, 3.948, 18.294], [2.836, 4.754, 24.076], [9.843, 10.011, 24.068], [6.369, 3.735, 20.304], [9.815, 2.241, 18.819], [2.838, 8.635, 22.6], [10.551, 9.688, 16.02], [2.895, 3.688, 20.482], [6.362, 9.192, 20.43], [6.336, 1.951, 24.13], [6.338, 3.39, 22.602], [6.342, 8.636, 22.601], [2.832, 7.197, 24.13], [8.089, 10.048, 22.119], [1.084, 6.05, 23.705], [8.226, 10.204, 20.073], [8.338, 5.529, 14.292], [2.84, 3.388, 22.6], [4.586, 6.05, 23.707], [11.326, 0.899, 18.342], [9.837, 1.951, 24.129], [8.09, 4.796, 22.121], [1.048, 10.13, 19.923], [1.872, 1.346, 15.915], [8.165, 0.976, 15.543], [6.956, 4.564, 12.568], [1.605, 9.735, 13.986], [7.554, 9.837, 14.564], [1.025, 8.472, 18.518], [2.523, 6.397, 16.943], [8.36, 3.894, 18.15], [6.291, 4.73, 16.41], [6.34, 2.534, 17.817], [11.236, 0.395, 14.931], [7.308, 2.397, 15.066], [2.704, 0.799, 20.041], [2.641, 6.133, 19.769], [2.924, 8.96, 16.696], [9.236, 1.588, 16.83], [6.953, 10.83, 16.735], [6.196, 7.835, 16.657], [1.386, 7.672, 15.478], [3.746, 2.499, 14.406], [5.569, 6.176, 12.81], [5.344, 3.255, 13.16], [4.582, 1.468, 16.367], [7.913, 6.344, 18.34], [3.106, 3.651, 16.285], [2.784, 2.175, 18.095], [4.988, 9.494, 15.89]]}, "run_times": ["melt and quench of 2 cells with the learned potential PET-MAD, 64 runs (170 atoms): 2,316 to 6,025 s each on 4 vCPUs (AMD EPYC, Intel Xeon).", "r²SCAN relaxation, 127 runs (170 atoms): 137 to 1,621 s each on 16 vCPUs (AMD EPYC, Intel Xeon).", "HSE06 single point, 4 runs (170 atoms): 528 to 2,302 s each on 16 vCPUs (AMD EPYC, Intel Xeon)."]}